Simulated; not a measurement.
{"formula": "ZnInGaTeSe3", "space_group": "P1", "property": "surface energy and band edges", "of": {"face": "(1 0 0)", "terminations": ["Se, with Ga at 0.83 Å beneath it as cut", "Zn, with Te at 0.62 Å beneath it as cut"]}, "method": {"name": "r²SCAN+rVV10 on a slab", "program": "dft"}, "notes": ["The cut breaks 5.5 Zn–Se (2.46 Å) and 2.7 Ga–Te (2.61 Å) bonds per nm², for the two new faces together.", "The slab's two sides differ, so its energy and stress are their means, and any pair of numbers is in the order of the terminations.", "The slab is bare and stoichiometric. A learned potential (PET-OMat) chose its cut.", "The values leave out spin–orbit coupling.", "The remaining notes are on the crystal's structure and ground state.", "The gap in r²SCAN+rVV10 is typically 20 to 30% too narrow, by our tests.", "With spin–orbit coupling a gap in r²SCAN+rVV10 is usually too narrow, so it needn't be nearer the real one than the gap without."], "caution": "Some of these results are doubtful; see the notes after them.", "values": {"mean_surface_energy_J_per_m2": null, "ionisation_energy_eV": null, "electron_affinity_eV": null}, "structure": {"cell": {"a": 5.819, "b": 5.825, "c": 6.868, "alpha": 113.88, "beta": 113.79, "gamma": 91.3}, "sites": [["Zn", "1a", 0, 0, 0], ["In", "1a", 0.4861, 0.5177, 0.003], ["Ga", "1a", 0.2584, 0.7762, 0.5141], ["Te", "1a", 0.881, 0.3746, 0.2923], ["Se", "1a", 0.0983, 0.119, 0.7326], ["Se", "1a", 0.3785, 0.9175, 0.2747], ["Se", "1a", 0.6224, 0.6359, 0.7317]], "relaxed_in": "r²SCAN+rVV10", "starting_structure": "a calculated one from the Open Quantum Materials Database", "slab": {"atoms": 28, "thickness_A": 20.8, "surface_cell": {"a": 5.82, "b": 6.87, "gamma": 113.9}}}, "ground_state": {"method": "r²SCAN+rVV10", "program": "dft", "energy_above_hull_meV_per_atom": 19, "magnetic_order": "none"}, "notes_on_the_results": {"notes": ["As cut, the slab has an electric field inside, from a polar cut or from charge that passes between its sides, and it wasn't relaxed. Another termination of this face needn't have one. Such a field tilts a slab's levels, and makes its energy depend on its thickness. So its figures are unreliable, and none is given as a value."], "on_the_method": {"known_error": "None applies, since it gives no value."}}, "run_times": {"this_property": ["The learned potential PET-OMat, first guess at the structure, which DFT may not use (7 atoms): 8 s on 4 vCPUs (AMD EPYC).", "The learned potential PET-OMat, screening and relaxations of candidate slabs, 6 runs (at most 128 atoms): from 52 s (1 face) to 3.5 min (12 faces) on 16 vCPUs (AMD EPYC), summing to 8.4 min.", "r²SCAN+rVV10 single point, 41 runs: from 20 s (14 atoms, 40 k-points) to 42 min (56 atoms, 50 k-points, cell with vacuum) on 16 vCPUs, summing to 4.6 h.", "r²SCAN+rVV10 single point, 5 runs (7 atoms): from 16 s (54 k-points) to 32 s (60 k-points) on 4 vCPUs, summing to 2.1 min.", "r²SCAN+rVV10 relaxation in a fixed cell, 5 runs (cell with vacuum): from 10 min (42 atoms, 6 k-points, 8 steps) to 3.8 h (56 atoms, 28 k-points, 17 steps) on 16 vCPUs, summing to 5.9 h.", "r²SCAN+rVV10 single point with band energies (56 atoms, 8 k-points, bands at 22 k-points, cell with vacuum): 16 min on 16 vCPUs (Intel Xeon).", "r²SCAN+rVV10 single point with band energies, 2 runs (7 atoms, bands at 1 k-point): 27 s (45 k-points) and 32 s (4×4×4 k-mesh) on 4 vCPUs (Intel Xeon).", "HSE06 single point with band energies (7 atoms, 4×4×4 k-mesh, bands at 1 k-point): 2.2 min on 16 vCPUs (Intel Xeon).", "HSE06 single point (42 atoms, 6 k-points, cell with vacuum): 80 min on 16 vCPUs (Intel Xeon).", "HSE06 single point (42 atoms, 8 k-points, cell with vacuum): 85 min on 32 vCPUs (AMD EPYC).", "Together these used 242 vCPU-hours.", "These runs were for 12 cuts of its faces together."]}}